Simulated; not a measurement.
{"formula": "BaGdFe2O5", "space_group": "Pmma", "property": "surface energy and band edges", "of": {"face": "(0 0 1)", "termination": "half a plane of Ba2O2, with Fe at 1.90 Å beneath it as cut"}, "method": {"name": "r²SCAN+U (U = 2.5 eV on Fe) on a slab, with HSE06 for the band edges that are marked so", "program": "dft", "known_error": "Magnets with a gap are untested, and on ten faces of other crystals ionisation energies were on average 0.8 eV too low in r²SCAN and 0.4 eV off in HSE06, and up to 1.7 and 1.1 too low. No slab in those tests had a U."}, "notes": ["The slab was started in the crystal's magnetic order, and no other was tried at the face.", "The moments are sizes, for each element's outermost atoms, however deep those lie. Each is within a sphere whose radius is about 0.4 of its atom's shortest bond, so a change in that bond at the face changes the value by that alone.", "The cut leaves half of one plane on each side, and a face that ends in a whole plane can have very different values.", "The cut breaks 38.3 Ba–O (2.80 to 3.16 Å) and 6.4 Fe–O (2.07 Å) bonds per nm², for the two new faces together.", "The slab is bare and stoichiometric. A learned potential (PET-OMat, with Tb for Gd) chose its cut and starting positions, from which r²SCAN+U relaxed it, with its middle held. A reconstruction may have been missed.", "The remaining notes are on the crystal's structure and ground state.", "In our tests on oxides, the gap in r²SCAN with a U missed measured ones by 0.5 eV on average, and was about as often too wide as too narrow.", "r²SCAN+U can choose the wrong magnetic order, or give one to a crystal that really has none."], "caution": "Some of these results are doubtful; see the notes after them.", "structure": {"cell": {"a": 8.117, "b": 3.861, "c": 7.597}, "sites": [["Ba", "2a", 0, 0, 0], ["Gd", "2c", 0, 0, 0.5], ["Fe", "2f", 0.25, 0.5, 0.2529], ["Fe", "2f", 0.25, 0.5, 0.7326], ["O", "2e", 0.25, 0, 0.3114], ["O", "2e", 0.25, 0, 0.6811], ["O", "2f", 0.25, 0.5, 0.0046], ["O", "4j", 0.0131, 0.5, 0.3087]], "relaxed_in": "r²SCAN+U (U = 2.5 eV on Fe)", "starting_structure": "a measured one from the Crystallography Open Database", "slab": {"atoms": 108, "thickness_A": 22.8, "surface_cell": {"a": 7.72, "b": 8.12, "gamma": 90.0}}}, "values": {"surface_energy_J_per_m2": 1.02, "ionisation_energy_eV": 1.95, "electron_affinity_eV": 0.63, "ionisation_energy_hse06_eV": 2.17, "electron_affinity_hse06_eV": 0.25, "gap_at_face_eV": 1.32, "tensile_surface_stress_averaged_over_directions_N_per_m": 1.8, "outer_atoms_move_out_from_slab_middle_A": {"O": -0.07, "Ba": -0.13}, "moment_within_spheres_of_topmost_atoms_μB": {"Fe": 3.67, "Gd": 6.88}, "their_moment_within_spheres_in_the_crystal_μB": {"Fe": 3.73, "Gd": 6.89}}, "ground_state": {"method": "r²SCAN+U", "program": "dft", "energy_above_hull_meV_per_atom": 12, "magnetic_order": "antiferromagnetic"}, "notes_on_the_results": {"notes": ["Those differ slightly, which adds to the error of any difference between the runs, and can by itself fail a check.", "In HSE06 the crystal and the slab may have their open shells in different states, so its band edges are less sure.", "In the slab's middle, the orbitals that have a U started from the crystal's own filling. Near its faces they went on from a thinner slab's, which had started from that too. The free atoms were slightly shaken. Some or all of the outer Fe ions ended in another filling than the crystal's. The outer ions' other fillings weren't searched, and one may lie lower.", "Another cut of this face, which the learned potential puts about as low or lower, wasn't calculated to the end or failed a check.", "The remaining notes are on the crystal's structure and ground state.", "The lowest calculated mixture of competing phases rests on the fitted energy of Fe, with which that metal's compounds are usually off by 0.1 eV for each of its atoms, and seldom by over 0.3. Alloys and other metal-rich compounds of Fe are left out in r²SCAN+U, and one of them might lower the mixture."]}, "run_times": {"this_property": ["The learned potential PET-OMat, first guess at the structure, which DFT may not use (36 atoms): 8 s on 4 vCPUs (AMD EPYC).", "The learned potential PET-OMat, screening and relaxations of candidate slabs, 5 runs: from 9 s (at most 96 atoms) to 6.7 min (at most 200 atoms, 7 faces) on 16 vCPUs (AMD EPYC), summing to 17 min.", "r²SCAN+U single point (108 atoms, 9 k-points, spin-polarised, cell with vacuum): 28 min on 32 vCPUs (Intel Xeon).", "r²SCAN+U single point, 11 runs (spin-polarised): from 39 s (36 atoms, 36 k-points) to 28 min (108 atoms, 6 k-points, cell with vacuum) on 16 vCPUs, summing to 72 min.", "r²SCAN+U single point (108 atoms, 49 k-points, spin-polarised, cell with vacuum): 61 min on 32 vCPUs (Intel Xeon).", "r²SCAN+U single point, with its SCF unconverged, 2 runs (108 atoms, 6 k-points, spin-polarised, cell with vacuum): 74 min to 3.2 h each on 32 vCPUs (Intel Xeon).", "r²SCAN+U single point, out of memory, 2 runs (108 atoms, spin-polarised, cell with vacuum): 10 s (6 k-points) and 25 s (35 k-points) on 32 vCPUs (Intel Xeon).", "r²SCAN+U relaxation in a fixed cell, 2 runs (spin-polarised, cell with vacuum): 56 min (72 atoms, 6 k-points, 8 steps) and 4.1 h (108 atoms, 3 k-points, 15 steps) on 16 vCPUs (Intel Xeon).", "r²SCAN+U relaxation in a fixed cell, 3 runs (spin-polarised): from 3.6 min (36 atoms, 42 k-points, 7 steps) to 14 min (108 atoms, 6 k-points, cell with vacuum, 6 steps) on 16 vCPUs (Intel Xeon), summing to 22 min.", "r²SCAN+U relaxation in a fixed cell (180 atoms, 3 k-points, spin-polarised, cell with vacuum, 7 steps): 10 min on 32 vCPUs (Intel Xeon).", "r²SCAN+U single point with band energies, 3 runs (spin-polarised): from 44 s (36 atoms, 3×3×3 k-mesh, bands at 1 k-point) to 44 min (180 atoms, 6 k-points, bands at 17 k-points, cell with vacuum) on 16 vCPUs (Intel Xeon), summing to 55 min.", "HSE06 single point with band energies (36 atoms, 3×3×3 k-mesh, bands at 4 k-points, spin-polarised): 3.7 min on 32 vCPUs (Intel Xeon).", "HSE06 single point, with its SCF unconverged, 3 runs (spin-polarised, cell with vacuum): from 29 min (72 atoms, 4 k-points) to 75 min (108 atoms, 2 k-points) on 32 vCPUs (Intel Xeon), summing to 2.5 h.", "HSE06 single point (72 atoms, 4 k-points, spin-polarised, cell with vacuum): 2.5 h on 32 vCPUs (Intel Xeon).", "Together these used 484 vCPU-hours.", "These runs were for 5 cuts of its faces together."]}}